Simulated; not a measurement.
{"formula": "C7H6N2O2S", "space_group": "Pna2_1", "property": "orbital make-up of the electronic states", "method": {"name": "r²SCAN+rVV10, with Löwdin's projections of the states", "program": "our DFT code", "known_error": "In our tests on 61 crystals, our DFT code and VASP agreed within 0.05 eV on a centre and 1 point on a share nine times in ten, but another choice of orbitals often changes a share by 10 to 60% of itself, and typically moves a centre by 0.1 eV, or by 0.3 for an early metal's d and 0.7 for a metal's p."}, "notes": ["Our DFT code projects the states on free atoms' orbitals, made orthogonal by Löwdin's method, and our own script averages over energy, so counts and shares are approximate.", "A shell's centre is the mean energy of the middle 80% of its filled states, over all its element's atoms, and its marks are the means around their 10% and 90% points. Its count includes its share of the bonds, so a formally empty shell has one too.", "Energies are from the valence-band top, and states are counted down to −12 eV. A shell may have gaps between its marks, so its centre is a mean and needn't be a level. Weight in a distant band can pull a mark far out, and the centre too.", "The shares of the highest filled and the lowest empty state are means over any states that are degenerate with them. Those within 0.3 eV can differ, since a flatter band nearby can outweigh that state.", "The rest of the states lies in shells that aren't named, such as most elements' outer s, or in no orbital, as between the atoms."], "caution": "Some of these results are doubtful; see the notes after them.", "structure": {"cell": {"a": 8.966, "b": 12.33, "c": 7.088}, "sites": [["C", "4a", 0.0183, 0.1885, 0], ["C", "4a", 0.1007, 0.8481, 0.3668], ["C", "4a", 0.1018, 0.8, 0.1888], ["C", "4a", 0.1817, 0.4033, 0.5973], ["C", "4a", 0.1791, 0.4515, 0.7733], ["C", "4a", 0.2121, 0.9245, 0.4051], ["C", "4a", 0.2087, 0.8271, 0.0553], ["H", "4a", 0.0176, 0.7399, 0.156], ["H", "4a", 0.0982, 0.4248, 0.4935], ["H", "4a", 0.0946, 0.5101, 0.8103], ["H", "4a", 0.1595, 0.0789, 0.886], ["H", "4a", 0.2406, 0.1666, 0.0521], ["H", "4a", 0.2059, 0.7889, 0.9177], ["O", "4a", 0.1123, 0.9657, 0.6956], ["O", "4a", 0.1777, 0.5402, 0.1202], ["N", "4a", 0.1485, 0.1414, 0.9786], ["N", "4a", 0.2165, 0.9804, 0.5847], ["S", "4a", 0.0141, 0.7075, 0.6461]], "relaxed_in": "r²SCAN+rVV10", "starting_structure": "a measured one from the Crystallography Open Database"}, "values": {"filled_shells": {"C 2p": {"electrons_per_atom": 2.7, "centre_eV": -5.21, "lower_mark_eV": -10.0, "upper_mark_eV": -1.7}, "H 1s": {"electrons_per_atom": 0.6, "centre_eV": -6.54, "lower_mark_eV": -10.2, "upper_mark_eV": -3.7}, "O 2p": {"electrons_per_atom": 4.3, "centre_eV": -4.2, "lower_mark_eV": -8.9, "upper_mark_eV": -1.9}, "N 2p": {"electrons_per_atom": 2.9, "centre_eV": -7.1, "lower_mark_eV": -9.6, "upper_mark_eV": -1.9}, "S 3p": {"electrons_per_atom": 4.4, "centre_eV": -1.24, "lower_mark_eV": -4.8, "upper_mark_eV": -0.1}}, "shares_within_0.3_eV_of_the_valence_band_top_percent": {"S 3p": 83, "C 2p": 10, "N 2p": 3, "H 1s": 1, "O 2p": 1, "the rest": 2}, "shares_within_0.3_eV_of_the_conduction_band_bottom_percent": {"O 2p": 41, "C 2p": 28, "N 2p": 26, "S 3p": 1, "the rest": 3}, "shares_of_the_highest_filled_state_percent": {"S 3p": 87, "C 2p": 8, "N 2p": 3, "O 2p": 1, "the rest": 2}, "shares_of_the_lowest_empty_state_percent": {"O 2p": 40, "C 2p": 29, "N 2p": 26, "S 3p": 1, "the rest": 3}}, "ground_state": {"method": "r²SCAN+rVV10", "program": "our DFT code", "energy_above_hull_meV_per_atom": 387, "magnetic_order": "none"}, "notes_on_the_results": {"notes": ["What a shell has below the lowest energy that is counted, as in the 2s bands of N, O and F, is left out, so its count can be short. That limit may run through a band here, so the marks and centres of H 1s may depend on it.", "The remaining notes are on the crystal's structure and ground state.", "Its volume ends 6% smaller than in the measured structure from which it began. The calculation leaves out thermal and zero-point expansion.", "In our tests on crystals of molecules, so narrow a gap in r²SCAN+rVV10 was typically 25 to 40% narrower than HSE06's, which may itself be too narrow."]}, "run_times": {"this_property": ["Our DFT code, r²SCAN+rVV10 single point with density of states (72 atoms, 36 k-points, 280-point k-mesh for the density of states): 3.2 min on 16 vCPUs (AMD EPYC)."]}}